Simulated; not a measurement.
{"formula": "MgCd7Te8", "space_group": "F-43m", "property": "point defect", "of": {"defect": "In on Cd's site", "site": ["Cd", "4b", 0.5, 0.5, 0.5]}, "method": {"name": "r²SCAN+rVV10 supercell at one k-point, searched from several starting structures in PBEsol, corrected for its size, and set against HSE06's band edges", "program": "VASP 6.6.1, with our DFT code for the band edges and the permittivity, and pydefect 0.10.1 for the correction", "known_error": "Twenty donors' levels were 0.15 eV from measured ones on average, but the seven deeper than 0.1 eV were 0.4 off and the worst 1.4; formation energies were 0.5 eV off for Schottky and Frenkel pairs, nearly all in halides, and a like calculation of neutral oxygen vacancies was 0.8 eV off."}, "notes": ["A DX centre isn't ruled out, since the search has missed that deep state of charge −1 in other such donors. Only the nearest neighbours are listed, so longer bonds may be left out.", "The remaining notes are on the crystal's structure and ground state.", "The gap in r²SCAN+rVV10 is typically 20 to 30% too narrow, by our tests.", "With spin–orbit coupling a gap in r²SCAN+rVV10 is usually too narrow, so it needn't be nearer the real one than the gap without."], "caution": "Some of these results are doubtful; see the notes after them.", "values": {"host_band_gap_eV": 1.76, "stable_charges": [1, 0], "transition_levels": [{"charges": "+1/0", "above_valence_band_eV": 1.74, "below_conduction_band_eV": 0.02, "kind": "shallow donor"}], "formation_energy_with_fermi_level_at_valence_band_top_eV": {"+1": -0.88, "0": 0.86, "-1": 2.65}, "formation_energy_with_fermi_level_in_mid_gap_eV": 0.0, "growth_for_these_energies": {"favours_the_defect": "most", "chemical_potentials_from_elements_at_0_K_eV": {"In": -0.01, "Cd": -0.16}, "in_equilibrium_with": ["solid MgTe from the Materials Project", "solid InTe (structure by analogy)"]}}, "structure": {"cell": {"a": 13.013}, "sites": [["Mg", "4a", 0, 0, 0], ["Cd", "4b", 0.5, 0.5, 0.5], ["Cd", "24g", 0.0007, 0.25, 0.25], ["Te", "16e", 0.1236, 0.1236, 0.1236], ["Te", "16e", 0.625, 0.625, 0.625]], "relaxed_in": "r²SCAN+rVV10", "starting_structure": "an ordered model of a disordered alloy, made by putting other elements into a structure from the Materials Project or the Crystallography Open Database and relaxing it with the learned potential PET-OMat"}, "ground_state": {"method": "r²SCAN+rVV10", "program": "our DFT code", "energy_above_hull_meV_per_atom": 1, "magnetic_order": "none"}, "notes_on_the_results": {"notes": ["Charges from +1 to −1 were calculated, in a supercell of 64 atoms whose images lie 13.0 Å apart. There, at one mean-value k-point, away from Γ, VASP relaxed twelve defect structures with PBEsol, and then, with r²SCAN+rVV10, the best at each charge that the defect held. A relaxation stops, often at its first step in the second functional, once it is predicted to gain under 4 meV more in the first or 8 meV in the second, and that gain is counted. One that runs out of steps may have up to 50 meV left. The size correction (after Kumagai and Oba) uses a static permittivity of 9.9. Of two sites it is on the one that is lowest at a charge of +1, by 0.02 eV in PBEsol. Its other charges were started only there, and on another site its levels may differ.", "Aligned by the mean electrostatic potential, HSE06's valence-band top lies 0.23 eV below r²SCAN+rVV10's, and its conduction-band bottom 0.17 eV above r²SCAN+rVV10's, whose gap is 1.36 eV with the supercell's settings. These values leave out spin–orbit coupling, which narrows the ground state's gap by 0.26 eV. Unless it is said below, a deep level stays put while those edges move, so its depth changes by that edge's shift.", "The level (+1/0) is shallow: no deeper state of its electron was found by a search that began in PBEsol, and a hydrogen-like model with a calculated band mass of 0.12 free-electron masses binds it by roughly 0.017 eV. No negative state was found to be stable in the gap (though the crossing (+1/−1) lies only 0.01 eV inside the conduction band).", "At a charge of +1, it has 4 Te at 2.80 Å, where Cd had 4 Te at 2.82 Å.", "At a charge of −1 it or the atoms near it can rearrange, but the best such structure that was found misses being stable by 0.04 eV where it comes nearest: it has 3 Te at 3.02 Å and 3 Cd at 3.34 Å, where Cd had 4 Te at 2.82 Å, and lies 1.9 Å off the site.", "These energies put the crystal 1 meV per atom above its competing phases of other formulas, which is within the functional's error, so it is taken as level with them, which narrows the chemical potentials' range or fixes them.", "With the Fermi level less than 0.88 eV above the valence-band top its energy is below zero, so it would form until it had pushed the Fermi level back.", "The remaining notes are on the crystal's structure and ground state.", "The ground state's band edges weren't searched for again with spin–orbit coupling, so its gap with that may be too wide."]}, "run_times": {"this_property": ["Our DFT code, r²SCAN single point, 2 runs (16 atoms): 9 s (16 k-points) and 15 s (4×4×4 k-mesh) on 4 vCPUs (AMD EPYC).", "Our DFT code, r²SCAN single point with band energies, 3 runs (16 atoms): from 10 s (16 k-points, bands at 2 k-points) to 31 s (16 k-points, bands at 22 k-points) on 4 vCPUs, summing to 62 s.", "Our DFT code, HSE06 single point (16 atoms, 3×3×3 k-mesh): 90 s on 16 vCPUs (AMD EPYC).", "Our DFT code, r²SCAN DFPT Γ-point phonons, permittivity and Born charges with their ground state (16 atoms, 4×4×4 k-mesh, 4×4×4 k-mesh for the density and further k-points of its own for the field's response): 2.1 min on 16 vCPUs (AMD EPYC).", "pydefect, finite-size charge corrections, 11 runs: 2 to 3 s each on 4 vCPUs (AMD EPYC), summing to 27 s.", "Its runs, timed or not, include those on the perfect crystal, and any on an element, but not those behind its hull of competing phases."]}}